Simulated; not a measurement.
{"formula": "PrMo2Si2C", "space_group": "P4/mmm", "property": "electric field gradients and quadrupole couplings", "method": {"name": "r²SCAN", "program": "our DFT code", "known_error": "In our tests on 74 crystals, 83 quadrupole couplings of various elements lay typically 10% from the measured ones, and within 25% four times in five, though small ones can be far off."}, "notes": ["The gradients are for atoms at rest. Vzz is the tensor's principal value of largest size. A coupling is the size of eQVzz/h, for the isotope's tabulated quadrupole moment Q (Stone, IAEA, INDC(NDS)-0833, 2021).", "In our tests on five metals of lanthanides with 4f in the core, each relaxed in both codes, our DFT code's and VASP's gradients at atoms other than the lanthanide and Pt differed by up to a quarter, and small ones and their asymmetries by more.", "Any hyperfine field from the 4f moments of Pr is left out.", "The remaining notes are on the crystal's structure and ground state.", "Pr is calculated as trivalent, with its 4f electrons held in the core, so their moment and levels are left out. Its PAW file is pslibrary's, regenerated with an added f projector that was set by agreement with VASP."], "caution": "Some of these results are doubtful; see the notes after them.", "values": {"sites": {"Pr": {"Vzz_1e21_V_per_m2": null}, "Mo": {"Vzz_1e21_V_per_m2": 17.5, "asymmetry": 0.5, "Vzz_axis": "along c", "isotope": "95Mo", "quadrupole_coupling_size_MHz": 9.32, "highest_NQR_line_MHz": 2.68}, "Si": {"Vzz_1e21_V_per_m2": 1.36, "asymmetry": 0.0}, "C": {"Vzz_1e21_V_per_m2": 2.81, "asymmetry": 0.0}}}, "structure": {"cell": {"a": 4.222, "c": 5.448}, "sites": [["Pr", "1a", 0, 0, 0], ["Mo", "2e", 0, 0.5, 0.5], ["Si", "2h", 0.5, 0.5, 0.2228], ["C", "1b", 0, 0, 0.5]], "relaxed_in": "r²SCAN", "starting_structure": "a measured one from the Crystallography Open Database"}, "ground_state": {"method": "r²SCAN", "program": "our DFT code", "energy_above_hull_meV_per_atom": 0, "magnetic_order_without_4f_moments": "none"}, "notes_on_the_results": {"notes": ["In 10²¹ V/m², Vzz comes out as −13.5 (asymmetry 0.00) at Pr. That isn't given as a value, since the 4f electrons are frozen as a round shell, which leaves out their own gradient.", "By Löwdin's projections, Mo's d orbitals hold 5.29 electrons, and dxy + dx²−y² − (dxz + dyz)/2 − dz² is −0.03, with z along the axis of Vzz. These counts move charge from anions to cations, so they compare only between sites with like neighbours, and to about 0.03 electron. A positive imbalance makes Vzz more positive, but uneven p orbitals, which aren't counted, often outweigh it.", "At Si and C, a coarser mesh of k-points may change the gradient by up to a quarter, or by 0.04 × 10²¹ V/m² where it is small."]}, "run_times": {"this_property": ["Our DFT code, r²SCAN single point with electric field gradients (6 atoms, 3,920 k-points): 5 s on 16 vCPUs (AMD EPYC).", "Our DFT code, r²SCAN single point with electric field gradients (6 atoms, 1,936 k-points): 19 s on 4 vCPUs (AMD EPYC).", "Our DFT code, r²SCAN single point (6 atoms, 864 k-points): 10 s on 4 vCPUs (AMD EPYC).", "Together these used 3.3 vCPU-minutes."]}}